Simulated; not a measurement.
{"formula": "CrTi2S6", "space_group": "C2/m", "property": "surface energy and work function", "of": {"face": "(1 0 -1)", "terminations": ["S, with S at 1.11 Å, Cr at 1.66 Å and S at 2.29 Å beneath it as cut", "S, with S at 1.18 Å, Ti at 1.69 Å and S at 2.36 Å beneath it as cut"]}, "method": {"name": "r²SCAN+rVV10 on a slab", "program": "dft", "known_error": "In our r²SCAN tests on four faces of Fe and Ni, work functions were 0.25 to 1.0 eV too low, and Fe's mean surface energy matched measurement; other magnets' are untested."}, "notes": ["The slab was started in the crystal's magnetic order, and no other was tried at the face.", "The surface stress is rough: in our test on one face of a metal, it went from 0.8 to 1.9 N/m with the mesh and the thickness.", "Layers, chains or molecules can stay where the learned potential left them, with forces under the limit, so the outer atoms' moves are unsure.", "The moments are sizes, for each element's outermost atoms, however deep those lie. Each is within a sphere whose radius is about 0.4 of its atom's shortest bond, so a change in that bond at the face changes the value by that alone.", "The cut isn't flat, but goes round some atoms.", "The cut breaks 2.0 Cr–S (2.37 Å) and 2.0 Ti–S (2.36 Å) bonds per nm², for the two new faces together.", "The slab's two sides differ, so its energy and stress are their means, and any pair of numbers is in the order of the terminations.", "The slab is bare and stoichiometric. A learned potential (PET-OMat) chose its cut and starting positions, from which r²SCAN+rVV10 relaxed it, with its middle held. A reconstruction may have been missed, and no other thickness was tried.", "The remaining notes are on the crystal's structure and ground state.", "Without a U, r²SCAN+rVV10 can turn an insulating sulfide or selenide with moments into a metal, as r²SCAN did GaV₄S₈ in our tests, though most such metals had no gap in HSE06 either.", "r²SCAN+rVV10 can give a metal moments that are too large, or that the real one lacks, and can choose the wrong order."], "caution": "The crystal's structure or ground state is in some doubt; see the notes after the results.", "values": {"mean_surface_energy_J_per_m2": 0.4, "work_function_eV": [6.18, 6.78], "mean_tensile_surface_stress_averaged_over_directions_N_per_m": 0.2, "outer_atoms_move_out_from_slab_middle_A": [{"S": -0.55}, {"S": -0.36}], "moment_within_spheres_of_topmost_atoms_μB": [{"Cr": 1.96}, {"Cr": 2.45}], "their_moment_within_spheres_in_the_crystal_μB": [{"Cr": 2.45}, {"Cr": 2.45}]}, "structure": {"cell": {"a": 15.277, "b": 3.379, "c": 7.028, "beta": 108}, "sites": [["Cr", "2a", 0, 0, 0], ["Ti", "4i", 0.338, 0, 0.6728], ["S", "4i", 0.1628, 0, 0.0844], ["S", "4i", 0.169, 0, 0.5775], ["S", "4i", 0.5, 0, 0.7615]], "relaxed_in": "r²SCAN+rVV10", "starting_structure": "a calculated one from the Alexandria database", "slab": {"atoms": 27, "thickness_A": 10.4, "surface_cell": {"a": 3.38, "b": 14.71, "gamma": 90.0}}}, "ground_state": {"method": "r²SCAN+rVV10", "program": "dft", "energy_above_hull_meV_per_atom": 63, "magnetic_order": "ferromagnetic", "kind_of_order_is_decided_in_this_method": false}, "notes_on_the_results": {"notes": ["Another cut of this face gives 0.29 J/m².", "The remaining notes are on the crystal's structure and ground state.", "The magnetic order is undecided, since the lowest states are too close to rank with confidence."]}, "run_times": {"this_property": ["The learned potential PET-OMat, first guess at the structure, which DFT may not use (9 atoms): 8 s on 4 vCPUs (AMD EPYC).", "The learned potential PET-OMat, screening and relaxations of candidate slabs, 3 runs (at most 96 atoms): from 1.9 min (1 face) to 3.2 min (16 faces) on 16 vCPUs (Intel Xeon), summing to 7.1 min.", "r²SCAN+rVV10 relaxation in a fixed cell, 5 runs (spin-polarised, cell with vacuum): from 22 s (18 atoms, 55 k-points, 4 steps) to 8.0 min (54 atoms, 18 k-points, 8 steps) on 16 vCPUs, summing to 18 min.", "r²SCAN+rVV10 single point, 10 runs (spin-polarised): from 58 s (18 atoms, 112 k-points, cell with vacuum) to 5.7 min (54 atoms, 32 k-points, cell with vacuum) on 16 vCPUs (Intel Xeon), summing to 22 min.", "Together these used 13 vCPU-hours.", "These runs were for 5 cuts of its faces together."]}}